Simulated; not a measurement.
{"formula": "ZrTi2Ni2Pd2As4", "space_group": "Pm", "property": "Seebeck coefficient against doping and temperature", "of": {"carriers": "electrons"}, "method": {"name": "Boltzmann equation at a constant relaxation time, on HSE06's bands with spin–orbit coupling, as our own script fitted them to its levels and r²SCAN's", "program": "The DFT code and BoltzTraP2 26.3.1", "known_error": "In our tests on five undoped semimetals at 300 K, it had the wrong sign in two, and missed the measured coefficients by 8 to 79 μV/K, while it gave another, Fe₂VAl, a false gap of about 1 eV. In later tests with the DFT code on ScAs and WSi₂, whose bands overlap by over 1 eV, it had the right signs, and missed their small coefficients by up to 7 μV/K. Our only test on a doped crystal whose bands overlap by over 0.1 eV in r²SCAN was Cu₃SbSe₄, which is really a semiconductor, and there it missed measured coefficients by up to 370 μV/K."}, "notes": ["BoltzTraP2 interpolated the bands from 677 k-points that symmetry leaves distinct, and misses further points near the edges by about 2 meV.", "Each mass is that of one parabolic band with as many electrons and the same conductivity or Seebeck coefficient. Those are of the electrons alone, and count the undoped crystal's own among them.", "The values without an axis are for grains of all orientations side by side. In so low a symmetry the axes are the conductivity's principal ones, which are found anew at each doping and temperature.", "While one sign of carrier conducts, the coefficient depends on how the relaxation time changes with energy, and not on its length. The second set of values has scattering in proportion to the density of states, which in doped crystals missed measurements by more, nearly always falling short, and sometimes had the wrong sign. Among undoped semimetals it had the measured sign in CoSi, NbP, NbAs, TaAs and ScAs, but on r²SCAN's bands not in Fe₂VAl.", "Doping only moves the Fermi level in the static crystal's bands, which is crude at 10²¹ per cm³. Phonon drag and polarons are left out, and whether the crystal can be so doped or so heated isn't calculated."], "caution": "Some of these results are doubtful; see the notes after them.", "structure": {"cell": {"a": 6.373, "b": 3.807, "c": 7.311, "beta": 90.73}, "sites": [["Zr", "1a", 0, 0, 0], ["Ti", "1b", 0.0741, 0.5, 0.6115], ["Ti", "1b", 0.5619, 0.5, 0.4904], ["Ni", "1a", 0.9181, 0, 0.3658], ["Ni", "1b", 0.1602, 0.5, 0.2568], ["Pd", "1a", 0.3809, 0, 0.7406], ["Pd", "1b", 0.6798, 0.5, 0.8756], ["As", "1a", 0.2942, 0, 0.4028], ["As", "1a", 0.792, 0, 0.6622], ["As", "1b", 0.2879, 0.5, 0.946], ["As", "1b", 0.7752, 0.5, 0.208]], "relaxed_in": "r²SCAN", "starting_structure": "a calculated one from the Open Quantum Materials Database"}, "values": {"net_doping_per_cm3": [1e+18, 1e+19, 1e+20, 1e+21], "seebeck_coefficient_microvolt_per_K": {"300 K": [-3, -4, -12, -34], "600 K": [-1, -2, -12, -53], "900 K": [1, 0, -7, -49]}, "seebeck_coefficient_with_scattering_by_density_of_states_microvolt_per_K": {"300 K": [2, 2, 2, 6], "600 K": [4, 4, 4, 15], "900 K": [13, 13, 13, 22]}, "seebeck_coefficient_by_axis_microvolt_per_K": {"best conducting": {"300 K": [1, 0, -5, -38], "600 K": [19, 18, 8, -41], "900 K": [32, 32, 25, -25]}, "second": {"300 K": [-13, -14, -27, -31], "600 K": [-32, -33, -43, -63], "900 K": [-42, -42, -48, -68]}, "third": {"300 K": [0, 0, -6, -33], "600 K": [-1, -2, -9, -60], "900 K": [-15, -16, -21, -68]}}, "conductivity_over_relaxation_time_1e18_per_ohm_m_s": {"300 K": [17, 17, 17, 30], "600 K": [20, 20, 20, 29], "900 K": [24, 24, 24, 28]}, "conductivity_over_relaxation_time_by_axis_1e18_per_ohm_m_s": {"best conducting": {"300 K": [26, 26, 26, 40], "600 K": [30, 30, 30, 37], "900 K": [37, 37, 36, 38]}, "second": {"300 K": [16, 16, 16, 38], "600 K": [19, 19, 20, 36], "900 K": [23, 23, 24, 33]}, "third": {"300 K": [8.2, 8.2, 8.3, 13], "600 K": [9.4, 9.4, 9.5, 13], "900 K": [11, 11, 11, 14]}}, "undoped_seebeck_coefficient_microvolt_per_K": {"300 K": -3, "600 K": -1, "900 K": 1}, "undoped_seebeck_coefficient_with_scattering_by_density_of_states_microvolt_per_K": {"300 K": 2, "600 K": 4, "900 K": 13}, "undoped_seebeck_coefficient_by_axis_microvolt_per_K": {"best conducting": {"300 K": 1, "600 K": 19, "900 K": 32}, "second": {"300 K": -13, "600 K": -32, "900 K": -41}, "third": {"300 K": 0, "600 K": -1, "900 K": -15}}, "undoped_conductivity_over_relaxation_time_1e18_per_ohm_m_s": {"300 K": 17, "600 K": 20, "900 K": 24}, "undoped_conductivity_over_relaxation_time_by_axis_1e18_per_ohm_m_s": {"best conducting": {"300 K": 26, "600 K": 30, "900 K": 37}, "second": {"300 K": 16, "600 K": 19, "900 K": 23}, "third": {"300 K": 8.2, "600 K": 9.4, "900 K": 11}}, "undoped_carriers_of_each_sign_per_cm3": {"300 K": 1.7e+20, "600 K": 2.4e+20, "900 K": 3.8e+20}, "fermi_level_above_the_conduction_band_bottom_eV": {"300 K": [0.14, 0.14, 0.16, 0.3], "600 K": [0.14, 0.14, 0.15, 0.28], "900 K": [0.13, 0.13, 0.14, 0.25]}, "conductivity_mass_in_electron_masses": {"300 K": [0.51, 0.51, 0.55, 0.94], "600 K": [0.67, 0.67, 0.7, 1.1], "900 K": [0.94, 0.94, 0.97, 1.3]}, "seebeck_mass_in_electron_masses": {"300 K": [0.8, 0.8, 0.83, 1.2], "600 K": [0.95, 0.95, 0.98, 1.2], "900 K": [1.1, 1.1, 1.1, 1.2]}, "highest_power_factor_over_relaxation_time_1e10_W_per_m_K2_s": {"300 K": 3.5, "600 K": 8.0, "900 K": 6.7}, "doping_at_that_power_factor_per_cm3": {"300 K": 1e+21, "600 K": 1e+21, "900 K": 1e+21}, "seebeck_coefficient_at_that_power_factor_microvolt_per_K": {"300 K": -34, "600 K": -53, "900 K": -49}, "overlap_of_these_bands_eV": 0.29}, "ground_state": {"method": "r²SCAN", "program": "dft", "energy_above_hull_meV_per_atom": 12, "magnetic_order": "none"}, "notes_on_the_results": {"notes": ["The bands are r²SCAN's, corrected by a fit to HSE06's own levels at 54 k-points. Near the edges the fit misses a point that is left out of it by about 15 meV, on average.", "The bands have an overlap of 0.29 eV, against an overlap of 0.18 eV in r²SCAN with spin–orbit coupling. A narrow gap or an overlap can change much with the method, and these results with it. HSE06 was made self-consistent on a thin k-mesh, which can widen a narrow gap by about 0.05 eV.", "Within 0.3 eV of their bottom, the conduction bands have minima at the zone-boundary point k = (0, 0, 0.5) (one valley) and at a point near k = (0.42, 0, 0.42) (2 valleys, 0.07 eV higher). Here k is in the reciprocal axes of the conventional cell. Valleys with a barrier of under 15 meV between them count as one.", "If the real crystal has a gap, even HSE06 may leave it too narrow or closed, since the structure was relaxed without one, which can move the bonds that set it.", "The undoped crystal's own electrons and holes change the coefficient by 10 μV/K or more up to 10²⁰ per cm³ at 300 K, up to 10²¹ at 600 K and up to 10²¹ at 900 K, and the second set's often at heavier doping and lower temperature too. Those values, of which some even have their sign reversed, hang on the overlap, and on giving electrons and holes the same relaxation time.", "The undoped values hang on the overlap, and the coefficient above all on the assumption that electrons and holes have the same relaxation time. At 300 and 600 K the two sets disagree even in its sign, so the bands alone don't settle it.", "The highest power factor is sought among the dopings of 10¹⁷ to 10²¹ per cm³ that give the coefficient the carriers' own sign, and leave the Fermi level within 0.5 eV of the overlap. At 300, 600 and 900 K it is still rising at one of those limits. At 300, 600 and 900 K its coefficient is under 100 μV/K in size, so the carriers' own conduction of heat would leave a poor thermoelectric.", "The remaining notes are on the crystal's structure and ground state.", "The ground state's bands, in r²SCAN, touch or overlap only slightly, and that functional can close a real gap."]}, "run_times": {"this_property": ["r²SCAN+SOC single point with band energies, 13 runs (11 atoms, 288 k-points): from 54 s (bands at 73 k-points) to 3.6 min (bands at 76 k-points) on 16 vCPUs, summing to 19 min.", "Gaussian-process model of a hybrid's correction to the bands, 4 runs: 4 to 5 s each on 4 vCPUs (AMD EPYC), summing to 17 s.", "HSE06+SOC single point with band energies, 4 runs (11 atoms, 30 k-points, light settings): from 2.5 min (bands at 9 k-points) to 3.6 min (bands at 12 k-points) on 16 vCPUs (AMD EPYC), summing to 12 min.", "BoltzTraP2, band interpolation and Boltzmann transport (11 atoms, 20 bands, 677 irreducible k-points): 45 s on 4 vCPUs (AMD EPYC).", "BoltzTraP2, band interpolation and search for valleys (11 atoms, 20 bands, 677 irreducible k-points): 29 s on 4 vCPUs (AMD EPYC).", "Together these used 8.5 vCPU-hours."]}}